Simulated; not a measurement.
{"formula": "La2FeN3", "space_group": "C2/c", "property": "refractive index and optical absorption", "method": {"name": "r²SCAN by independent particles, moved to HSE06's gap, without excitons, local fields, phonons or spin–orbit coupling", "program": "dft", "known_error": "We have no test on magnets, and in our tests on 54 other crystals with direct gaps over 1.2 eV, it missed the refractive index measured below the gap by 3% on average."}, "notes": ["In a magnet one shift for all transitions is crude, and those within an ion's own shell, which colour many such crystals, are missing. r²SCAN misplaces the f levels of La, so the transitions from or to them are unreliable.", "HSE06 can open a false gap in a magnetic chalcogenide, pnictide or intermetallic compound of V, Cr, Fe, Co or Ni that is really a metal, or make a real gap far too wide: in one of our tests three times the measured one.", "The onsets share the error of HSE06's gap. In our tests on 44 magnetic insulators of 3d metals, HSE06 missed the measured gap, mostly an edge of absorption, by 0.7 eV on average, and was usually too wide.", "Coordinates of k are in the reciprocal axes of the conventional cell.", "The remaining notes are on the crystal's structure and ground state.", "r²SCAN can choose the wrong magnetic order, or give one to a crystal that really has none."], "caution": "Some of these results are doubtful; see the notes after them.", "values": {"refractive_index_at_long_wavelengths": 3.12, "electronic_permittivity": 9.74, "refractive_index_at_589_nm": 4.02, "refractive_index_at_589_nm_by_polarisation": {"along b": 3.92, "at 41° from c": 4.0, "at 38° from a": 4.13}, "birefringence_at_long_wavelengths": 0.129, "birefringence_at_589_nm": 0.216, "abbe_number": null, "onset_of_direct_absorption_at_1_per_μm_eV": 1.77, "onset_above_band_gap_eV": 0.26, "onset_of_direct_absorption_at_10_per_μm_eV": 2.13, "direct_absorption_at_589_nm_per_μm": 8.3, "efficiency_of_an_ideal_solar_cell_0.5_μm_thick_by_direct_absorption_percent": 23.5}, "structure": {"cell": {"a": 5.531, "b": 10.993, "c": 12.009, "beta": 93.23}, "sites": [["La", "8f", 0.236, 0.2049, 0.3489], ["La", "8f", 0.241, 0.1047, 0.9283], ["Fe", "8f", 0.2236, 0.5002, 0.8309], ["N", "4e", 0, 0.3972, 0.25], ["N", "4e", 0, 1.0024, 0.25], ["N", "8f", 0.1851, 0.3241, 0.8693], ["N", "8f", 0.2272, 0.0988, 0.5355]], "relaxed_in": "r²SCAN", "starting_structure": "a calculated one from the Alexandria database"}, "ground_state": {"method": "r²SCAN", "program": "dft", "energy_above_hull_meV_per_atom": 0, "magnetic_order": "antiferromagnetic"}, "notes_on_the_results": {"notes": ["Every transition is moved up by 0.78 eV, which makes the least direct gap 1.66 eV, as in HSE06. The band gap in HSE06 is 1.52 eV, and without phonons nothing is absorbed between the two.", "The transition across r²SCAN's least direct gap, at the zone-boundary point k = (0, 1, 0), is weak: its Kane energy 2|p|²/m is 0.25 eV, as a mean over polarisations. No transition at that point up to 3.0 eV higher has a mean Kane energy of 1 eV.", "Some polarisation reaches 1 per μm at 1.67 eV, and at 1.87 eV all of them do, a spread of 0.19 eV. The first polarisation lies at 36° from c and the last at 31° from a, 89° apart.", "Up to 9 eV, the mean ε₂, smoothed by 0.1 eV, has peaks of 11 at 3.1 eV and 7.7 at 4.9 eV.", "Light of 589 nm lies above the direct gap, so the index there is the real part of a complex one, which we haven't tested and which can change fast with the wavelength. The mean index rises by 0.3462 from 656 to 486 nm, for an Abbe number of 8.7, which doesn't count, since the crystal absorbs at or near those wavelengths.", "Sunlight (AM1.5G) offers 28.4 mA/cm² above the band gap of 1.52 eV, of which a film 500 nm thick on a mirror, with no reflection at its front, absorbs 21.1 by direct transitions. With only the radiative loss of a perfect absorber with that gap, a film's efficiency would be 23.5%.", "The remaining notes are on the crystal's structure and ground state.", "Without a U, the gap in r²SCAN of a compound with moments on an open d shell can be several times too narrow."]}, "run_times": {"this_property": ["HSE06 single point with band energies (24 atoms, 24 k-points, bands at 4 k-points, spin-polarised): 1.9 min on 16 vCPUs (AMD EPYC).", "r²SCAN single point with independent-particle optics (24 atoms, 128 k-points, 64-point k-mesh for the optics, 298 bands, k·p interpolation between the k-points, spin-polarised): 3.3 min on 16 vCPUs (AMD EPYC).", "r²SCAN single point with independent-particle optics (24 atoms, 128 k-points, 1 k-point for the optics, 148 empty bands, spin-polarised): 3.2 min on 16 vCPUs (AMD EPYC).", "Together these used 2.2 vCPU-hours."]}}